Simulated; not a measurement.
{"formula": "Mo0.5Rh0.5O2", "space_group": "P4_2/mnm", "property": "random alloy", "of": {"alloy": "Mo1-xRhxO2", "x": 0.5}, "method": {"name": "r²SCAN+U (U = 2.7 eV on Mo) on a special quasirandom cell of 60 atoms, at 0 K and without the entropy of mixing", "program": "The DFT code, and icet 4.0 for the arrangement", "known_error": "We have no test on such alloys, and in our tests on six alloys of two metals, the mixing energy missed the measured or fitted one by 17 meV per atom on average, and by 48 in Cu–Au."}, "notes": ["r²SCAN+U can choose the wrong magnetic order for an end member, or give one to a crystal that really has none.", "Spin–orbit coupling is left out, though it is strong on Rh, and can change or remove the moments, and with them the order and any gap.", "The distances are means over each shared site's 6 nearest atoms.", "The formation energy is relative to Mo's fitted energy, fcc Rh and O₂'s fitted energy."], "caution": "Some of these results are doubtful; see the notes after them.", "structure": {"cell": {"a": 4.576, "c": 3.127}, "sites": [[{"Mo": 0.5, "Rh": 0.5}, "2a", 0, 0, 0], ["O", "4f", 0.3044, 0.3044, 0]], "relaxed_in": "r²SCAN+U", "starting_structure": "one between the relaxed MoO2 and RhO2, both begun in the structure of MoO2, which is a calculated one from the Materials Project"}, "values": {"mixing_energy_meV_per_atom": -25.0, "interaction_parameter_eV_per_shared_site": -0.3, "formation_energy_eV_per_atom": -1.578, "net_spin_moment_μB_per_atom": 0.26, "mean_sizes_of_spin_moments_in_atomic_spheres_μB": {"Mo": 0.86, "Rh": 0.17, "O": 0.06}, "density_g_per_cm3": 6.66, "volume_Å3_per_atom": 10.92, "volume_above_vegards_law_percent": -0.5, "mean_nearest_neighbour_distances_Å": {"Mo–O": 1.99, "Rh–O": 2.0}}, "ground_state": {"method": "r²SCAN+U", "program": "dft", "energy_above_hull_meV_per_atom": 0}, "notes_on_the_results": {"notes": ["Among measured and predicted phases the hull is of Rh2MoO6 (P4_2/mnm) and MoO2 (P4_2/mnm), and lies 14 meV per atom below the end members in this structure, from which the mixing energy is taken. The alloy lies below that hull.", "The mixing energy takes the end members on the cell's own k-points, and would be −24.9 meV per atom with them on their usual meshes. In our tests on small cells of metals, the k-points left errors of up to 4 meV per atom in the mixing energy.", "The cell's spins were started in the ferromagnetic order that was found for MoO2, but any on Rh as they lie in RhO2, with its ions' orbitals filled as in the end members. No other start was tried, so a lower state may exist, and a real alloy's spins may be disordered. The mixing energy is taken from each end member's own lowest state, which for RhO2 is ferromagnetic.", "The cell comes out as a metal with its U, which suits insulators: a U favours moments, and an order of charges or orbitals that would open a gap can be missed.", "The structure is the supercell's average, in MoO2's symmetry, and the atoms lie up to 0.09 Å from its sites. A learned potential took the relaxation's first steps, and DFT finished it.", "One compound that might be among its lowest competing phases, Mo₄O₁₁ (from the Materials Project, space group Pna2_1, with 60 atoms in its primitive cell), went uncalculated, so the energy above the hull may be too low.", "Another structure of this formula, one built by analogy in space group P2, lies 35 meV per atom above the crystal."]}, "run_times": {"this_property": ["r²SCAN+U single point, 32 runs: from 2 s (6 atoms, 350 k-points, light settings) to 42 s (12 atoms, 256 k-points, spin-polarised) on 4 vCPUs, summing to 6.6 min.", "r²SCAN+U single point, 6 runs (spin-polarised): from 6 s (12 atoms, 192 k-points, light settings) to 98 s (6 atoms, 1,680 k-points) on 16 vCPUs, summing to 4.3 min.", "r²SCAN+U single point (60 atoms, 168 k-points, spin-polarised): 21 min on 32 vCPUs (AMD EPYC).", "r²SCAN+U search for the lowest filling of the orbitals, 3 runs (6 atoms, 54 k-points, spin-polarised, light settings): 3 s to 1.9 min each on 4 vCPUs, summing to 2.3 min.", "r²SCAN+U relaxation, with its SCF unconverged (6 atoms, 576 k-points, spin-polarised, 1 step): 17 s on 16 vCPUs (AMD EPYC).", "r²SCAN+U relaxation, 6 runs (spin-polarised): from 31 s (12 atoms, 160 k-points, 5 steps) to 26 min (60 atoms, 64 k-points, 3 steps) on 16 vCPUs, summing to 36 min.", "r²SCAN+U relaxation, 2 runs (6 atoms, spin-polarised): 13 s (192 k-points, 4 steps) and 19 s (512 k-points, 2 steps) on 4 vCPUs (AMD EPYC).", "r²SCAN+U single point with band energies (6 atoms, 1,296 k-points, bands at 282 k-points, spin-polarised): 14 s on 16 vCPUs (Intel Xeon).", "r²SCAN+U single point with band energies (6 atoms, 1,296 k-points, bands at 15 k-points, spin-polarised): 24 s on 4 vCPUs (Intel Xeon).", "The learned potential PET-MAD, first guess at the structure, which DFT may not use (6 atoms): 10 s on 4 vCPUs (AMD EPYC).", "r²SCAN single point, 10 runs: from 3 s (6 atoms, 432 k-points, light settings) to 1.9 min (12 atoms, 216 k-points, spin-polarised, light settings) on 4 vCPUs (AMD EPYC), summing to 5.4 min.", "r²SCAN single point, 3 runs (spin-polarised): from 20 s (12 atoms, 704 k-points) to 86 s (6 atoms, 1,680 k-points) on 16 vCPUs, summing to 2.1 min.", "r²SCAN relaxation, 2 runs (6 atoms, 588 k-points, 5 steps): 22 s and 57 s (spin-polarised) on 4 vCPUs (AMD EPYC).", "r²SCAN single point with band energies (6 atoms, 1,408 k-points, bands at 328 k-points, spin-polarised): 16 s on 16 vCPUs (AMD EPYC).", "The learned potential PET-OMat, relaxations of the shaken end members, with the choice of their supercell (60 atoms): 26 s on 4 vCPUs (AMD EPYC).", "icet and the learned potential PET-OMat, search for a special quasirandom structure, and its relaxation to start DFT from (60 atoms): 30 s on 4 vCPUs (AMD EPYC).", "r²SCAN+U relaxation, unconverged (60 atoms, 64 k-points, spin-polarised, 6 steps): 80 min on 16 vCPUs (AMD EPYC).", "Together these used 45 vCPU-hours.", "Its runs, timed or not, include those on its pure end members."]}}